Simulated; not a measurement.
{"formula": "V2MoPd9", "space_group": "P4/mmm", "property": "plasma frequency and Fermi velocity", "method": {"name": "r²SCAN", "program": "The DFT code and BoltzTraP2 26.3.1", "known_error": "In our tests on 28 metals, its plasma frequencies missed the measured ones by 13% in the median and were mostly too high, most of all in the magnets Fe and FeSn, at 1.7 and 2.6 times the measured."}, "notes": ["BoltzTraP2 interpolated the bands from 2669 irreducible k-points. The sums over the Fermi surface are at 300 K, without spin–orbit coupling. The plasma frequency is Drude's, unscreened. All electrons are taken to have one mean free path λ, which isn't calculated. Correlations that make electrons heavier are left out.", "These are the figures of the magnetic order that is given, and can change much with that order.", "The remaining notes are on the crystal's structure and ground state.", "r²SCAN can give a metal moments that are too large, or that the real one lacks, and can choose the wrong order."], "values": {"plasma_frequency_eV": 3.16, "rms_fermi_velocity_1e5_m_per_s": 3.02, "resistivity_times_mean_free_path_1e-16_ohm_m2": 16.1, "lowest_plasma_frequency_eV": 3.13, "highest_plasma_frequency_eV": 3.18, "resistivity_times_mean_free_path_along_best_axis_1e-16_ohm_m2": 15.8, "resistivity_times_mean_free_path_along_worst_axis_1e-16_ohm_m2": 16.7}, "structure": {"cell": {"a": 3.911, "c": 11.612}, "sites": [["V", "2g", 0, 0, 0.3379], ["Mo", "1a", 0, 0, 0], ["Pd", "1c", 0.5, 0.5, 0], ["Pd", "2e", 0, 0.5, 0.5], ["Pd", "2h", 0.5, 0.5, 0.3331], ["Pd", "4i", 0, 0.5, 0.1672]], "relaxed_in": "r²SCAN", "starting_structure": "a calculated one from the Alexandria database"}, "ground_state": {"method": "r²SCAN", "program": "dft", "energy_above_hull_meV_per_atom": 38, "magnetic_order": "antiferromagnetic"}, "notes_on_the_results": {"notes": ["The plasma frequency is 3.18 eV in the ab plane and 3.13 along c, with a root mean square of 3.16. On their own k-mesh, these sums have 0.62 states per eV and atom at the Fermi level.", "The resistivity times λ is 15.8 × 10⁻¹⁶ Ω m² in the ab plane and 16.7 along c, with a harmonic mean of 16.1."]}, "run_times": {"this_property": ["r²SCAN single point with band energies, 33 runs (24 atoms, 243 k-points, spin-polarised): from 70 s (bands at 30 k-points) to 6.4 min (bands at 160 k-points) on 16 vCPUs, summing to 1.9 h.", "BoltzTraP2, band interpolation and Boltzmann transport, 6 runs (24 atoms): from 4 s (36 bands, 30 irreducible k-points) to 84 s (38 bands, 2,669 irreducible k-points) on 4 vCPUs (AMD EPYC), summing to 2.0 min.", "Together these used 30 vCPU-hours."]}}